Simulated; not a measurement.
{"material": "amorphous SiO₂/largely crystalline HfO₂ with an oxide layer of 75% Ta and 25% B", "family": "dipole layers between amorphous silica and largely crystalline hafnia", "design": {"dopant": "Ta", "codopant": "B", "share": 25}, "added_cations_1e14_per_cm2": {"B": 1.81, "Ta": 5.44}, "method": "Learned potentials made this structure. NEP89 quenched the two films, and PET-MAD relaxed them, and then, with every mass set to 25 u, melted the middle of the stack at 5000 K, held it at 3200 K for 4.5 ps, cooled it to 1400 K in 9 ps and then to 100 K, and relaxed it. r²SCAN at 500 eV (PAW, Γ point, dipole correction) then relaxed it for up to 12 steps, towards 0.12 eV/Å. Atoms tagged 0 stayed where the potentials put them, and those tagged 2 moved as one body. The undoped stacks' and crystalline oxides' values were calculated beforehand in the DFT code, with the same PAW files. A threshold shift is the vacuum step of a blank, which is the same stack with a layer of HfO₂, less this stack's.", "check_against_measurements": "This method missed its check: for six elements, differences between mean shifts were 0.32 V off, where 0.25 was allowed and predicting no change gives 0.44. That supports a large change's direction, and not its size. The other quantities are unchecked.", "limits": "There is no silicon channel, gate metal or fixed charge, and the layer was put at the interface by hand. The potentials have no explicit long-range electrostatics. PET-MAD's energies favour large dipoles more than r²SCAN's do, so it probably exaggerates differences between layers. The slab's free faces can set its gap. The melt's height is fixed by an assumed volume for each oxide, which the added thickness mostly repeats.", "note": "This is one small glass. Its step scatters from glass to glass by 0.6 to 1.2 V, depending on the layer, so only the mean of many is a prediction. A state's shares are as the DFT code divides it among the atoms, and another division would give other shares.", "zero_of_the_shifts": "The blank only adds HfO₂ to HfO₂, which should shift nothing, yet its vacuum step lies 0.26 ± 0.05 V from that of the stack with no layer, for an unknown cause. So the zero of these shifts is unsure by about that much, and those from the blank were mostly more negative than the measured ones. This layer's mean shift is negative from the blank and positive from the stack with no layer, so the calculation doesn't show which way it moves a threshold.", "threshold_shift_of_all_cells_V": {"mean": -0.189, "standard_error": 0.071, "cells": 127, "mean_from_the_stack_with_no_layer": 0.075}, "r2SCAN": {"vacuum_step_hafnia_less_silica_eV": -0.608, "slab_gap_eV": 3.897, "highest_filled_state_shares": {"O": 0.94, "Si": 0.0, "Hf": 0.05, "Ta": 0.01, "B": 0.0}, "lowest_empty_state_shares": {"O": 0.33, "Si": 0.01, "Hf": 0.07, "Ta": 0.6, "B": 0.0}, "threshold_shift_V": -0.981, "largest_force_left_eV_per_angstrom": 0.083, "dopants": {"B": {"effective_coordination_number": 2.95, "oxygen_bond_angstrom": 1.366, "share_of_its_oxygens_on_Si": 0.33, "share_of_its_oxygens_on_Hf": 0.67}, "Ta": {"effective_coordination_number": 5.06, "oxygen_bond_angstrom": 1.946, "share_of_its_oxygens_on_Si": 0.15, "share_of_its_oxygens_on_Hf": 0.74}}, "Si_O_Si_bridges": 44, "oxygens_on_one_Si": 8, "O_O_bonds": 0}, "structure_from_the_learned_potentials": {"cell_angstrom": [10.5, 10.5, 30.0], "elements": "O Si O O Si O O O O O O O Si Si O O Si Si O O Si O O O O O O Si Si O Si Si O Si Si Si O Si O O O Si Si O O O O O Si Si O O Si Si O O O O O O Si O O O O Si O O O O Si O O O O Hf O O Hf O O O O O O O Hf O O O O O O Hf O O O O Hf O O O Hf Hf O O Hf Hf O O O O O O O O Hf O Hf O Hf Hf O Hf O Hf O Hf O Hf Hf O Hf O O Hf O Hf Hf O O Hf O Hf O Ta O Ta O O O O Ta O Ta O B O O Ta O O B O O O O Ta O O", "tags": "11101010001001110000010010011111101100010101111100010010000101001011001012222211221111222121212211221211112221111112122212222121211121212221121111111111111111111111111111", "positions_angstrom": [[2.135, 3.323, 10.342], [0.534, 8.44, 11.135], [2.08, 1.452, 12.205], [10.174, 3.996, 5.486], [5.874, 2.549, 11.442], [6.128, 1.006, 5.964], [5.724, 1.254, 10.472], [4.032, 7.667, 8.587], [0.287, 7.834, 7.802], [8.171, 8.088, 8.152], [5.206, 9.956, 12.935], [9.475, 1.37, 5.877], [5.433, 10.312, 6.858], [3.484, 4.167, 9.899], [9.798, 8.564, 10.12], [10.196, 2.084, 11.47], [9.619, 8.668, 8.552], [2.504, 10.096, 7.12], [2.319, 4.42, 5.864], [2.261, 8.677, 6.318], [0.765, 8.012, 6.258], [7.103, 6.963, 10.292], [1.303, 0.606, 6.747], [10.314, 9.224, 5.647], [7.649, 8.161, 12.69], [5.412, 8.695, 6.541], [7.575, 3.194, 5.788], [2.212, 4.39, 13.927], [4.052, 9.078, 12.325], [3.577, 5.65, 10.67], [7.282, 6.733, 11.903], [8.852, 2.627, 10.665], [9.72, 3.921, 10.085], [4.936, 7.294, 7.283], [4.263, 5.888, 12.15], [1.23, 2.728, 11.617], [6.409, 2.52, 8.09], [6.594, 1.3, 9.152], [6.242, 6.45, 7.73], [4.814, 3.548, 10.685], [8.523, 5.543, 8.71], [1.5, 0.143, 12.957], [10.264, 0.127, 6.531], [8.174, 1.484, 9.675], [1.224, 3.886, 12.735], [0.574, 9.875, 11.876], [4.04, 6.761, 15.725], [3.837, 7.443, 12.76], [9.132, 2.937, 6.194], [0.816, 5.0, 6.118], [6.099, 10.469, 8.341], [1.88, 7.966, 10.361], [6.217, 2.586, 6.465], [9.75, 4.507, 8.584], [1.661, 5.783, 14.515], [9.269, 3.171, 7.799], [0.504, 5.069, 7.716], [4.152, 6.164, 6.407], [0.719, 6.55, 5.554], [4.118, 9.141, 10.735], [3.755, 4.588, 6.637], [3.654, 4.832, 13.202], [2.544, 9.824, 8.712], [3.454, 4.271, 8.201], [0.176, 7.331, 12.224], [7.463, 6.754, 8.723], [5.858, 5.994, 12.253], [7.442, 3.1, 11.436], [3.888, 0.28, 6.717], [4.923, 3.544, 6.139], [3.14, 8.594, 9.563], [9.679, 10.195, 7.994], [9.002, 0.705, 20.817], [2.683, 2.461, 22.494], [10.457, 2.453, 22.689], [4.087, 7.702, 22.984], [2.715, 0.704, 24.445], [7.967, 0.705, 24.445], [2.143, 2.277, 16.779], [6.512, 7.916, 20.003], [10.451, 5.949, 22.693], [7.961, 4.204, 24.46], [8.957, 2.411, 18.922], [3.832, 1.094, 16.36], [4.852, 3.925, 16.606], [1.1, 0.598, 17.205], [9.334, 4.2, 22.984], [2.711, 4.201, 24.454], [0.276, 0.698, 24.504], [7.042, 2.029, 16.145], [2.675, 5.947, 22.497], [8.748, 9.5, 18.887], [7.924, 5.947, 22.499], [7.683, 5.845, 20.343], [7.934, 2.463, 22.498], [10.458, 9.448, 22.685], [6.38, 0.589, 20.591], [3.817, 7.696, 20.848], [1.425, 2.452, 24.076], [7.964, 7.7, 24.449], [1.54, 4.347, 20.221], [5.523, 7.707, 24.514], [7.572, 10.478, 15.84], [7.395, 2.293, 20.347], [10.372, 8.25, 17.156], [3.426, 5.689, 18.358], [4.087, 4.204, 22.984], [6.676, 2.455, 24.081], [5.204, 9.452, 22.692], [8.524, 5.958, 12.582], [9.158, 6.459, 15.132], [9.034, 7.662, 20.863], [1.448, 7.28, 19.9], [3.962, 4.178, 20.88], [7.45, 8.481, 16.513], [0.273, 7.701, 24.509], [4.108, 9.566, 17.039], [5.527, 0.704, 24.506], [9.339, 7.698, 22.981], [5.52, 4.204, 24.513], [7.588, 9.6, 20.513], [4.093, 0.705, 22.98], [2.712, 7.7, 24.451], [6.671, 5.953, 24.084], [5.208, 2.456, 22.691], [2.886, 2.543, 20.306], [5.2, 5.955, 22.698], [2.587, 9.311, 20.394], [2.682, 9.451, 22.496], [2.924, 5.899, 20.281], [10.214, 7.948, 19.206], [6.832, 4.159, 20.706], [1.424, 9.448, 24.076], [5.921, 0.002, 17.073], [7.934, 9.451, 22.497], [10.023, 0.597, 18.744], [0.27, 4.199, 24.51], [9.344, 0.7, 22.979], [6.674, 9.452, 24.078], [0.882, 1.951, 19.77], [8.821, 6.401, 18.519], [1.42, 5.948, 24.08], [3.445, 0.686, 20.889], [2.524, 7.526, 14.573], [6.979, 0.427, 14.022], [0.279, 9.651, 15.84], [6.744, 5.842, 16.495], [4.822, 5.739, 17.104], [2.438, 8.997, 15.985], [2.719, 9.517, 13.165], [0.701, 9.708, 19.714], [5.093, 7.865, 17.933], [0.035, 3.607, 19.309], [9.091, 9.293, 14.713], [5.486, 2.112, 17.078], [9.337, 0.322, 16.711], [5.909, 0.614, 13.273], [3.355, 9.829, 18.704], [0.623, 8.192, 14.499], [8.232, 6.876, 16.708], [0.641, 3.651, 17.565], [2.35, 3.278, 15.068], [5.801, 7.359, 18.982], [9.358, 4.581, 20.55], [6.088, 2.396, 18.77], [5.49, 1.887, 12.867], [5.982, 5.985, 18.94], [9.312, 7.549, 13.578], [0.913, 0.421, 14.416], [3.263, 2.596, 18.376]]}, "structure_after_r2SCAN": {"cell_angstrom": [10.5, 10.5, 30.0], "elements": "O Si O O Si O O O O O O O Si Si O O Si Si O O Si O O O O O O Si Si O Si Si O Si Si Si O Si O O O Si Si O O O O O Si Si O O Si Si O O O O O O Si O O O O Si O O O O Si O O O O Hf O O Hf O O O O O O O Hf O O O O O O Hf O O O O Hf O O O Hf Hf O O Hf Hf O O O O O O O O Hf O Hf O Hf Hf O Hf O Hf O Hf O Hf Hf O Hf O O Hf O Hf Hf O O Hf O Hf O Ta O Ta O O O O Ta O Ta O B O O Ta O O B O O O O Ta O O", "tags": "11101010001001110000010010011111101100010101111100010010000101001011001012222211221111222121212211221211112221111112122212222121211121212221121111111111111111111111111111", "positions_angstrom": [[2.12, 3.28, 10.311], [0.506, 8.41, 11.132], [2.025, 1.441, 12.217], [10.174, 3.996, 5.486], [5.837, 2.574, 11.416], [6.128, 1.006, 5.964], [5.707, 1.266, 10.459], [4.032, 7.667, 8.587], [0.287, 7.834, 7.802], [8.171, 8.088, 8.152], [5.042, 10.011, 13.02], [9.475, 1.37, 5.877], [5.433, 10.312, 6.858], [3.447, 4.162, 9.89], [9.769, 8.525, 10.117], [10.165, 2.06, 11.45], [9.619, 8.668, 8.552], [2.504, 10.096, 7.12], [2.319, 4.42, 5.864], [2.261, 8.677, 6.318], [0.765, 8.012, 6.258], [7.018, 6.96, 10.261], [1.303, 0.606, 6.747], [10.314, 9.224, 5.647], [7.498, 8.12, 12.678], [5.412, 8.695, 6.541], [7.575, 3.194, 5.788], [2.097, 4.396, 13.885], [3.966, 9.074, 12.35], [3.494, 5.635, 10.674], [7.184, 6.714, 11.864], [8.828, 2.625, 10.663], [9.709, 3.912, 10.081], [4.936, 7.294, 7.283], [4.18, 5.877, 12.156], [1.196, 2.711, 11.585], [6.409, 2.52, 8.09], [6.594, 1.3, 9.152], [6.242, 6.45, 7.73], [4.797, 3.569, 10.64], [8.523, 5.543, 8.71], [1.399, 0.14, 12.943], [10.264, 0.127, 6.531], [8.166, 1.478, 9.671], [1.153, 3.908, 12.654], [0.517, 9.868, 11.831], [3.876, 6.86, 15.664], [3.77, 7.437, 12.752], [9.132, 2.937, 6.194], [0.816, 5.0, 6.118], [6.099, 10.469, 8.341], [1.856, 7.958, 10.345], [6.217, 2.586, 6.465], [9.75, 4.507, 8.584], [1.528, 5.785, 14.458], [9.269, 3.171, 7.799], [0.504, 5.069, 7.716], [4.152, 6.164, 6.407], [0.719, 6.55, 5.554], [4.077, 9.148, 10.76], [3.755, 4.588, 6.637], [3.566, 4.824, 13.205], [2.544, 9.824, 8.712], [3.454, 4.271, 8.201], [0.156, 7.309, 12.224], [7.463, 6.754, 8.723], [5.778, 5.948, 12.224], [7.411, 3.104, 11.415], [3.888, 0.28, 6.717], [4.923, 3.544, 6.139], [3.127, 8.588, 9.566], [9.679, 10.195, 7.994], [8.664, 0.731, 20.723], [2.316, 2.486, 22.404], [10.091, 2.478, 22.599], [3.721, 7.728, 22.894], [2.349, 0.729, 24.355], [7.6, 0.73, 24.356], [1.84, 2.279, 16.709], [6.206, 7.923, 19.981], [10.084, 5.974, 22.603], [7.594, 4.229, 24.37], [8.633, 2.416, 18.809], [3.551, 1.116, 16.322], [4.615, 3.967, 16.502], [0.824, 0.571, 17.162], [8.968, 4.225, 22.895], [2.345, 4.226, 24.365], [-0.09, 0.723, 24.414], [6.796, 2.046, 15.924], [2.308, 5.972, 22.407], [8.427, 9.522, 18.8], [7.558, 5.972, 22.409], [7.351, 5.851, 20.269], [7.567, 2.488, 22.409], [10.091, 9.473, 22.595], [6.05, 0.623, 20.483], [3.493, 7.718, 20.751], [1.058, 2.477, 23.987], [7.597, 7.726, 24.36], [1.193, 4.404, 20.065], [5.156, 7.732, 24.424], [7.37, 10.501, 15.64], [7.078, 2.317, 20.239], [10.018, 8.228, 17.072], [3.154, 5.747, 18.241], [3.721, 4.229, 22.894], [6.309, 2.48, 23.991], [4.837, 9.477, 22.602], [8.473, 5.959, 12.463], [8.944, 6.434, 15.057], [8.718, 7.692, 20.784], [1.135, 7.308, 19.794], [3.596, 4.202, 20.789], [7.196, 8.511, 16.323], [-0.094, 7.726, 24.419], [3.869, 9.574, 16.962], [5.16, 0.729, 24.417], [8.972, 7.724, 22.891], [5.154, 4.229, 24.423], [7.256, 9.633, 20.426], [3.726, 0.731, 22.89], [2.345, 7.725, 24.362], [6.304, 5.978, 23.994], [4.842, 2.481, 22.602], [2.518, 2.57, 20.222], [4.834, 5.98, 22.608], [2.279, 9.341, 20.293], [2.315, 9.476, 22.406], [2.607, 5.928, 20.165], [9.893, 7.968, 19.148], [6.475, 4.171, 20.583], [1.057, 9.473, 23.987], [5.675, 0.019, 16.805], [7.567, 9.476, 22.407], [9.705, 0.61, 18.66], [-0.097, 4.224, 24.421], [8.978, 0.725, 22.889], [6.307, 9.477, 23.989], [0.522, 1.992, 19.714], [8.519, 6.422, 18.457], [1.053, 5.973, 23.991], [3.094, 0.716, 20.794], [2.347, 7.545, 14.525], [6.999, 0.478, 13.757], [0.057, 9.644, 15.798], [6.532, 5.892, 16.466], [4.6, 5.766, 17.04], [2.173, 8.995, 15.964], [2.595, 9.474, 13.162], [0.39, 9.732, 19.621], [4.871, 7.931, 17.877], [-0.312, 3.632, 19.193], [8.938, 9.302, 14.6], [5.253, 2.119, 16.886], [9.072, 0.32, 16.611], [5.828, 0.659, 13.181], [3.116, 9.84, 18.629], [0.43, 8.153, 14.502], [8.025, 6.944, 16.62], [0.3, 3.616, 17.446], [2.174, 3.276, 15.014], [5.511, 7.39, 18.939], [9.001, 4.558, 20.48], [5.841, 2.359, 18.58], [5.362, 1.929, 12.818], [5.662, 6.012, 18.879], [9.201, 7.523, 13.531], [0.756, 0.406, 14.379], [2.901, 2.658, 18.303]]}, "run_times": ["melt and quench of 2 cells with the learned potential PET-MAD, 64 runs (170 atoms): 2,229 to 7,857 s each on 4 vCPUs (AMD EPYC, Intel Xeon).", "r²SCAN relaxation, 128 runs (170 atoms): 117 to 1,176 s each on 16 vCPUs (AMD EPYC, Intel Xeon).", "HSE06 single point, 4 runs (170 atoms): 427 to 1,407 s each on 16 vCPUs (AMD EPYC, Intel Xeon)."]}